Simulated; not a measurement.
{"material": "amorphous Hf₆₀Al₂₅Sc₁₅ oxynitride with 50% N", "nominal_atomic_percent": {"Al": 10.25, "Hf": 24.59, "N": 29.51, "O": 29.51, "Sc": 6.15}, "how_its_cells_were_made": "The learned potential PET-MAD-S 1.6 cooled 6 melts of about 100 atoms (starting temperature 4200 to 4500 K) at 93 to 290 K/ps, with its pressure corrected to DFT's, to 45% of their starting temperature, and then to 300 K in a few ps. VASP, in r²SCAN+rVV10 without spin, then relaxed each glass's atoms and volume at 0 K. Springs kept the hot anions from pairing. So fast a quench leaves more disorder than a real glass has, and the composition may really crystallise or unmix.", "cell": "Number 4 of 6. One cell's values scatter about the glass's.", "atoms_in_the_cell": {"Al": 10, "Hf": 24, "N": 29, "O": 30, "Sc": 7}, "structure": {"method": "A learned potential's quench, last relaxed in r²SCAN+rVV10 by our DFT code.", "cubic_cell_side_angstrom": 10.71, "positions_angstrom": {"Al": [[1.81, 6.59, 0.53], [9.1, 7.32, 0.58], [8.59, 2.65, 9.11], [9.46, 1.96, 1.64], [5.57, 9.11, 5.74], [0.24, 0.13, 6.83], [3.37, 9.16, 0.24], [1.17, 4.11, 2.56], [9.1, 5.11, 6.13], [0.19, 0.94, 9.95]], "Hf": [[10.12, 6.82, 3.81], [5.58, 7.67, 8.63], [5.61, 1.68, 8.56], [4.67, 4.07, 3.07], [0.32, 8.42, 9.27], [0.47, 3.22, 7.01], [8.13, 5.53, 9.13], [8.17, 10.01, 9.44], [4.81, 6.36, 0.97], [8.16, 1.34, 6.19], [2.83, 0.25, 4.94], [5.72, 5.15, 6.32], [3.49, 2.84, 6.42], [6.98, 6.82, 3.72], [3.04, 1.36, 1.86], [2.51, 5.81, 8.3], [3.86, 8.0, 3.32], [5.79, 0.72, 3.92], [8.03, 3.6, 3.83], [6.16, 9.49, 1.14], [0.98, 8.18, 6.02], [6.26, 2.56, 0.88], [8.73, 7.83, 7.04], [0.09, 4.42, 10.18]], "N": [[4.53, 6.04, 7.75], [1.6, 1.28, 0.39], [3.76, 5.93, 2.92], [9.37, 3.25, 5.76], [9.09, 7.37, 9.15], [10.28, 6.61, 6.03], [5.49, 4.47, 1.16], [2.02, 4.56, 6.67], [7.61, 5.84, 7.06], [4.47, 9.78, 4.39], [9.61, 4.09, 8.46], [9.71, 0.37, 5.41], [1.55, 1.95, 5.75], [3.39, 5.86, 10.28], [5.05, 1.97, 2.42], [1.82, 10.01, 6.39], [5.72, 7.79, 2.34], [1.88, 0.3, 3.16], [7.95, 1.17, 8.23], [4.56, 2.44, 10.13], [7.92, 2.77, 2.01], [3.77, 1.11, 7.84], [5.39, 3.4, 7.46], [10.21, 9.21, 7.44], [2.06, 9.51, 9.78], [10.03, 10.12, 10.23], [6.39, 4.83, 4.08], [4.94, 8.5, 10.31], [9.86, 0.36, 2.47]], "O": [[0.41, 1.35, 8.21], [7.16, 8.85, 7.98], [6.33, 6.14, 9.89], [2.75, 7.95, 1.46], [0.85, 5.41, 3.69], [1.66, 3.67, 9.04], [6.78, 10.48, 5.68], [0.17, 7.82, 0.81], [2.64, 3.22, 2.82], [8.69, 7.18, 2.37], [4.13, 10.3, 1.38], [10.53, 3.01, 2.68], [9.78, 2.32, 10.53], [7.14, 3.46, 9.71], [6.74, 0.44, 10.54], [1.16, 5.03, 1.11], [2.55, 7.52, 4.89], [0.89, 6.27, 9.63], [7.0, 2.15, 4.76], [8.75, 5.45, 4.33], [4.25, 1.7, 4.99], [4.13, 4.35, 5.16], [7.8, 8.66, 0.34], [8.23, 8.08, 4.87], [9.2, 5.48, 0.23], [1.92, 7.66, 7.75], [7.06, 10.3, 2.83], [4.7, 8.93, 7.26], [0.07, 8.68, 4.02], [5.65, 7.38, 5.18]], "Sc": [[3.06, 9.76, 7.99], [2.53, 5.55, 4.8], [0.23, 1.49, 4.06], [8.9, 9.84, 3.89], [2.71, 1.97, 9.48], [0.55, 9.97, 1.57], [5.03, 4.5, 9.51]]}}, "density": {"method": "The volume that VASP's r²SCAN+rVV10 gave after the learned potential's quench.", "known_error": "It was 4% from the measured density (root mean square) in 45 oxide glasses and dense films.", "g_per_cm3": 7.78}, "thermal_conductivity": {"method": "Calculated by the harmonic theory of Allen and Feldman, in r²SCAN+rVV10 without spin, by our plane-wave PAW DFT code. That relaxed the cell's atoms again at its volume, to 0.003 eV/Å, and found its force constants by perturbation theory, at 500 eV and Γ. They were interpolated to 4×4×4 wavevectors, with the long-ranged forces of the Born charges. A mode's diffusivity sums its couplings to the others by the heat flux, and we gave that sum's delta function a Gaussian's standard deviation of 1.2 meV, which is four spacings of the lower half of the modes. The modes have Bose–Einstein statistics, and the structure is frozen at every temperature. Anharmonicity, the long free paths of sound waves, any electrons' heat and a film's interfaces are left out.", "known_error": "It usually reads low, and it failed its check on films. For about 55 bulk oxide glasses at room temperature, it gave a median 0.8 of the measured value, and 0.65 to 1.1 for eight in ten. About a quarter of those were measured as diffusivities, which we multiplied by our own heat capacities. For 19 oxide and nitride films the median was 0.8 too, but that range was 0.5 to 1.6, and it predicted the changes between one laboratory's films no better than assuming none. In–Zn and In–Ga–Zn oxides read 0.45 to 0.75, and no oxide of Hf or Zr could be checked. Other temperatures are nearly unchecked, and the cold values can be much lower still, as Si₃N₄'s was at 100 K.", "at_300_k_w_per_m_k": 0.832, "along_x_y_and_z_at_300_k_w_per_m_k": [0.807, 0.871, 0.816], "by_temperature_w_per_m_k": {"100 K": 0.392, "150 K": 0.55, "200 K": 0.673, "250 K": 0.765, "300 K": 0.832, "400 K": 0.916, "500 K": 0.964, "600 K": 0.993}}, "dielectric_response": {"method": "Perturbation theory in r²SCAN+rVV10 by our DFT code, on a shifted 2×2×2 mesh, with the ions' part from the harmonic modes at Γ. One soft mode can dominate that part in a cell.", "known_error": "These weren't themselves checked against measurements. In 356 oxide cells both constants were a median 2% above those of a method in VASP, whose static constant erred by about 25% against measured oxides. That one was 1.6 to 1.8 times too high for five of nine films with much La or Zr, and only 0.4 to 0.6 of the four highest measured constants, those of Nb₂O₅, SrTa₂O₆, LaLuO₃ and a bismuth borate.", "electronic_dielectric_constant": 5.61, "static_dielectric_constant": 29.8, "mean_born_charges_e": {"Al": 2.99, "Hf": 4.84, "N": -3.2, "O": -2.61, "Sc": 3.56}}, "notes_on_the_results": {"remarks": ["1 of the 6 melts showed Bragg peaks at first, and ended amorphous only when cooled again, faster."]}, "run_times": ["r²SCAN+rVV10 relaxation, perturbation theory with a field and Allen–Feldman sums in our DFT code (100 atoms): 827 s on 16 vCPUs (AMD EPYC)."]}